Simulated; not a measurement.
{"formula": "BeInVF6", "space_group": "P1", "property": "magnetic ground state among collinear orders", "method": {"name": "r²SCAN+U+rVV10 (U = 1 eV on V)", "program": "dft", "known_error": "On oxides and halides with a U in our tests, it told rightly whether a magnet has a net moment or is an antiferromagnet in 158 of 184, missed measured ordered moments by 0.3 μB on average, and gave an order to 10 of 11 that really have none. Its competing phases and elements may have used any of our builds. Put on one zero, their energies agreed within 0.13 meV per atom in nine of ten, but about one magnetic run in fifty ended in another state."}, "notes": ["The moments are spins alone, and a site's is that within a sphere whose radius is about 0.4 of its atom's shortest bond.", "In our tests on five chlorides and bromides, the gap in r²SCAN with a U was up to 1.5 eV too narrow. We have tested no fluoride, whose gap may be several eV too narrow."], "caution": "Some of these results are doubtful; see the notes after them.", "values": {"magnetic_order": "ferromagnetic", "kind_of_order_is_decided_in_this_method": false, "net_moment_μB_per_formula_unit": 2.0, "magnetisation_T": 0.18, "site_moments_μB": {"V": 1.49}, "list_of_orders": [{"order": "parallel spins", "energy_meV_per_magnetic_atom": 0}, {"order": "spins opposed in all of the V–V pairs at 4.80 Å, none at 5.26 Å and all at 5.68 Å", "energy_meV_per_magnetic_atom": 0.0}, {"order": "spins opposed in none of the V–V pairs at 4.80 Å, none at 5.26 Å and all at 5.68 Å", "energy_meV_per_magnetic_atom": 0.0}, {"order": "spins opposed in none of the V–V pairs at 4.80 Å, all at 5.26 Å and none at 5.68 Å", "energy_meV_per_magnetic_atom": 0.1}]}, "structure": {"cell": {"a": 4.803, "b": 5.261, "c": 5.683, "alpha": 87.22, "beta": 86.54, "gamma": 65.73}, "sites": [["Be", "1a", 0, 0, 0], ["In", "1a", 0.3013, 0.2914, 0.4522], ["V", "1a", 0.5667, 0.6365, 0.8956], ["F", "1a", 0.1968, 0.9589, 0.76], ["F", "1a", 0.2639, 0.8058, 0.1641], ["F", "1a", 0.3624, 0.4164, 0.84], ["F", "1a", 0.7597, 0.8789, -0.0096], ["F", "1a", 0.7945, 0.5542, 0.6114], ["F", "1a", 0.8666, 0.3056, 0.0718]], "relaxed_in": "r²SCAN+U+rVV10 (U = 1 eV on V)", "starting_structure": "a calculated one from the Alexandria database"}, "ground_state": {"method": "r²SCAN+U+rVV10", "program": "dft", "energy_above_hull_meV_per_atom": 71}, "notes_on_the_results": {"notes": ["By their coarse meshes of k-points, the list's energies can be several meV off.", "The lowest orders that were compared lie within 1 meV per magnetic atom of each other, so in this method the crystal would order only below about 10 K, if at all, unless other pairs of spins couple more strongly.", "The magnetic order is undecided, since the lowest states are too close to rank with confidence. One of them has opposed spins and no net moment, and the values are for another.", "This is the lowest state found from 13 collinear starts. The list's distances and energies, per V, are from rougher runs with fewer k-points, on the structure relaxed from parallel spins. With the full k-points, and relaxed only where that promised a gain, the best other state lies within 0.1 meV per V of it. The gap depends on the order: in r²SCAN+U+rVV10 and on the same k-points, another state, with opposed spins and no net moment, has a gap that is 0.11 eV wider. The list leaves out further states, from +0.1 up.", "The electrons with a U may settle in several states, and this is the lowest that a search found in this cell."]}}